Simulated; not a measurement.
{"formula": "Fe2CoRh", "space_group": "P4/mmm", "property": "electric field gradients and quadrupole couplings", "method": {"name": "r²SCAN", "program": "dft", "known_error": "In our tests on 74 crystals, none a known magnet or with a U, 83 quadrupole couplings lay typically 10% from the measured ones, but small ones can be far off, and in four salts with nearly degenerate d orbitals Fe's Mössbauer splittings were mostly 1.6 to 3 times too large."}, "notes": ["The gradients are for atoms at rest. Vzz is the tensor's principal value of largest size. A coupling is the size of eQVzz/h, for the isotope's tabulated quadrupole moment Q (Stone, IAEA, INDC(NDS)-0833, 2021).", "The gradients are those of the magnetic state, whose order, uneven filling of the orbitals or slight distortion can give a site a gradient or an asymmetry that the structure's symmetry forbids. Where it makes a site's atoms differ, the largest is given. An NQR line leaves out the hyperfine field of that order, which would split it.", "The remaining notes are on the crystal's structure and ground state.", "r²SCAN puts the magnetic metals Cr, Fe and Co too low in energy beside many of their compounds, so one that has been made can seem unstable, most of all where that element is among its competing phases.", "r²SCAN can give a metal moments that are too large, or that the real one lacks, and can choose the wrong order."], "caution": "Some of these results are doubtful; see the notes after them.", "structure": {"cell": {"a": 2.911, "c": 5.866}, "sites": [["Fe", "2g", 0, 0, 0.235], ["Co", "1c", 0.5, 0.5, 0], ["Rh", "1d", 0.5, 0.5, 0.5]], "relaxed_in": "r²SCAN", "starting_structure": "a calculated one from the Alexandria database"}, "values": {"sites": {"Fe": {"Vzz_1e21_V_per_m2": -0.43, "asymmetry": 0.0}, "Co": {"Vzz_1e21_V_per_m2": -0.51, "asymmetry": 0.0, "Vzz_axis": "along c", "isotope": "59Co", "quadrupole_coupling_size_MHz": 5.22, "highest_NQR_line_MHz": 1.12}, "Rh": {"Vzz_1e21_V_per_m2": 1.89, "asymmetry": 0.0}}}, "ground_state": {"method": "r²SCAN", "program": "dft", "energy_above_hull_meV_per_atom": 11, "magnetic_order": "ferromagnetic"}, "notes_on_the_results": {"notes": ["By Löwdin's projections, Co's d orbitals hold 7.77 electrons, and dxy + dx²−y² − (dxz + dyz)/2 − dz² is −0.02, with z along the axis of Vzz. These counts move charge from anions to cations, so they compare only between sites with like neighbours, and to about 0.03 electron. A positive imbalance makes Vzz more positive, but uneven p orbitals, which aren't counted, often outweigh it.", "At Fe and Rh, a coarser mesh of k-points may change the gradient by up to a quarter, or by 0.04 × 10²¹ V/m² where it is small.", "The remaining notes are on the crystal's structure and ground state.", "The ground state leaves out spin–orbit coupling, which is strong on Rh, and can change or remove the moments, and with them the order and any gap."]}, "run_times": {"this_property": ["r²SCAN single point with electric field gradients, 2 runs (4 atoms, spin-polarised): 39 s (7,938 k-points) and 95 s (20,384 k-points) on 16 vCPUs (AMD EPYC).", "r²SCAN single point (4 atoms, 4,096 k-points, spin-polarised): 76 s on 4 vCPUs (AMD EPYC).", "Together these used 41 vCPU-minutes."]}}